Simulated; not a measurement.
{"formula": "HfMnB4", "space_group": "Pbam", "property": "Bader charges", "method": {"name": "r²SCAN, with Bader's analysis of the density", "program": "our DFT code", "known_error": "In our tests on over 100 crystals, our DFT code's and VASP's mean charges of an element differed by 0.01 e in the median, and by about 0.3 e at most, in perchlorates, where our DFT code's match a calculation with all the electrons."}, "notes": ["Sites are numbered by element in the order of the structure's list, and are given only where an element's atoms differ by 0.05 e or more.", "A Bader charge is not an oxidation state: in a salt it's usually smaller, and in an alloy it also counts how the atoms share the space.", "Our own script averages the atoms' charges, and gives any maximum of the density on a bond between two like atoms of a non-metal or metalloid to those atoms.", "Electrons between the atoms, as in an electride, count as an atom's unless the density has a maximum there.", "The values leave out spin–orbit coupling.", "The remaining notes are on the crystal's structure and ground state.", "r²SCAN can give a metal moments that are too large, or that the real one lacks, and can choose the wrong order."], "caution": "The crystal's structure or ground state is in some doubt; see the notes after the results.", "values": {"mean_charges_e": {"Hf": 1.91, "Mn": 0.63, "B": -0.64}, "charges_of_unlike_sites_e": {"B1": -0.62, "B2": -0.69, "B3": -0.6, "B4": -0.63}, "mean_basin_volumes_Å3": {"Hf": 11.3, "Mn": 8.9, "B": 8.1}}, "structure": {"cell": {"a": 5.769, "b": 11.157, "c": 3.264}, "sites": [["Hf", "4g", 0.129, 0.1491, 0], ["Mn", "4g", 0.1319, 0.4122, 0], ["B", "4h", 0.0231, 0.6939, 0.5], ["B", "4h", 0.1151, 0.548, 0.5], ["B", "4h", 0.1339, 0.9677, 0.5], ["B", "4h", 0.2095, 0.8134, 0.5]], "relaxed_in": "r²SCAN", "starting_structure": "a calculated one from the Open Quantum Materials Database"}, "ground_state": {"method": "r²SCAN", "program": "our DFT code", "energy_above_hull_meV_per_atom": 35, "magnetic_order": "antiferromagnetic"}, "notes_on_the_results": {"notes": ["The remaining notes are on the crystal's structure and ground state.", "Against the structure on which the magnetic orders were first compared, the lowest one's relaxation strains the crystal by up to 1.2%."]}, "run_times": {"this_property": ["Our DFT code, r²SCAN single point with Bader charges (48 atoms, 320 k-points, spin-polarised): 3.0 min on 16 vCPUs (Intel Xeon)."]}}